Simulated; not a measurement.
{"formula": "In2AsP", "space_group": "I-42d", "property": "vacancy", "of": {"defect": "As vacancy", "charge": 0}, "method": {"name": "r²SCAN+rVV10 supercell, relaxed in a fixed cell", "program": "dft", "known_error": "In 25 pure metals the vacancy's energy was 0.3 eV from the measured one on average and up to 1.1 eV off, and five vacancies other than O's in compounds with a gap were 0.2 to 1.1 eV too low; no alloy or metallic compound was checked, and of magnetic compounds only two oxides, whose O vacancies were 0.3 and 0.9 eV too high."}, "notes": ["It is in a supercell of 64 atoms that repeats every 12.0 Å.", "In the compound the chemical potential of As is at most its element's, and wherever it is lower, the vacancy costs less by as much.", "This functional tends to spread electrons that may really be localised, with a distortion and a deep level, and no starting structure was made to localise one.", "Only the neutral defect was calculated, though in a crystal with a gap a charged one may cost less."], "caution": "Some of these results are doubtful; see the notes after them.", "structure": {"cell": {"a": 5.984, "c": 11.958}, "sites": [["In", "8d", 0.2606, 0.25, 0.125], ["As", "4a", 0, 0, 0], ["P", "4b", 0, 0, 0.5]], "relaxed_in": "r²SCAN+rVV10", "starting_structure": "a calculated one from the Alexandria database"}, "values": {"formation_energy_with_its_atom_put_in_its_element_eV": 3.09, "the_same_with_no_atom_moved_eV": 3.09, "element_as": "grey As (space group R-3m)", "change_of_net_moment_muB": null}, "ground_state": {"method": "r²SCAN+rVV10", "program": "dft", "energy_above_hull_meV_per_atom": 2, "magnetic_order": "none"}, "notes_on_the_results": {"notes": ["In the unrelaxed cell, electrons or holes crowd the bands, for which our own rough estimate has taken 0.42 eV off. Without such corrections, relaxing gains 0.35 eV.", "Relaxing moves the nearest atoms: 4 In by 0.31 Å inwards on average.", "It has no moment in this cell, where both spins share an odd number of electrons equally, though a lone vacancy would have at least one unpaired. The crystal's gap in r²SCAN+rVV10 is 0.59 eV, and the vacancy leaves 1.0 electrons in the conduction band or near it. Electrons or holes crowd the band of so small a cell, and an estimate of that, 0.14 eV, has been taken off the energy. Even so, the vacancy's energy can lie 0.5 eV from a lone one's.", "A learned potential (PET-OMat) gave DFT its first guess, and found no other low minimum by pushing the atoms around this vacancy. From the undistorted crystal, DFT reached the same energy.", "The remaining notes are on the crystal's structure and ground state.", "At its size, the gap in r²SCAN+rVV10 is typically 20 to 40% too narrow, by our tests, and can be under half the real one."]}, "run_times": {"this_property": ["The learned potential PET-OMat, relaxations of a supercell with a vacancy (63 atoms, 1 defect position): 39 s on 16 vCPUs (AMD EPYC).", "r²SCAN+rVV10 relaxation in a fixed cell, 3 runs (9 k-points): from 33 s (64 atoms, 4 steps) to 67 s (63 atoms, 6 steps) on 16 vCPUs (AMD EPYC), summing to 2.5 min.", "r²SCAN+rVV10 single point, 6 runs (63 atoms): from 28 s (9 k-points) to 70 s (9 k-points, spin-polarised) on 16 vCPUs (AMD EPYC), summing to 5.7 min.", "r²SCAN+rVV10 single point, 2 runs (8 atoms): 9 s (72 k-points) and 15 s (256 k-points) on 4 vCPUs (AMD EPYC).", "Together these used 2.4 vCPU-hours.", "Its runs, timed or not, include those on the perfect crystal, but not any shared ones behind its element's energy."]}}